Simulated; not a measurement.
{"material": "amorphous Al₉₀Si₁₀ oxynitride with 27% N", "nominal_atomic_percent": {"Al": 38.04, "N": 15.59, "O": 42.14, "Si": 4.23}, "how_its_cells_were_made": "The learned potential PET-MAD-S 1.6 cooled 6 melts of about 98 atoms (starting temperature 3500 to 4000 K) at 77 to 87 K/ps, with its pressure corrected to DFT's, to 45% of their starting temperature, and then to 300 K in a few ps. VASP, in r²SCAN+rVV10 without spin, then relaxed each glass's atoms and volume at 0 K. Springs kept the hot anions from pairing. So fast a quench leaves more disorder than a real glass has, and the composition may really crystallise or unmix.", "cell": "Number 2 of 6. One cell's values scatter about the glass's.", "atoms_in_the_cell": {"Al": 37, "N": 15, "O": 41, "Si": 4}, "structure": {"method": "A learned potential's quench, last relaxed in r²SCAN+rVV10 by our DFT code.", "cubic_cell_side_angstrom": 10.132, "positions_angstrom": {"Al": [[6.79, 9.49, 7.84], [0.43, 1.68, 7.0], [9.53, 7.78, 0.66], [9.93, 9.59, 4.89], [3.92, 6.81, 4.43], [3.33, 0.73, 0.89], [4.54, 9.43, 5.77], [6.96, 0.73, 4.86], [4.04, 6.65, 1.47], [2.04, 8.17, 9.68], [8.54, 1.17, 0.21], [4.58, 1.83, 3.31], [0.61, 0.13, 1.75], [6.79, 3.56, 1.64], [5.3, 9.14, 2.7], [1.28, 2.51, 9.73], [5.43, 4.15, 4.52], [3.97, 6.35, 8.78], [7.85, 1.85, 7.75], [1.79, 1.71, 4.11], [3.93, 3.83, 0.62], [9.17, 5.25, 3.12], [2.5, 4.26, 5.71], [2.22, 4.36, 3.07], [5.82, 4.37, 8.64], [9.16, 7.02, 5.83], [5.7, 1.2, 0.1], [9.1, 4.06, 8.6], [7.8, 6.49, 8.43], [1.24, 5.3, 0.88], [7.2, 6.61, 1.49], [1.05, 5.51, 8.19], [2.07, 8.08, 6.88], [8.99, 2.0, 3.15], [9.85, 4.0, 5.5], [2.59, 8.94, 3.72], [8.35, 8.73, 2.99]], "N": [[2.99, 5.1, 1.53], [5.61, 6.18, 7.98], [0.27, 8.37, 6.47], [9.21, 3.01, 6.93], [7.06, 0.45, 9.31], [3.9, 7.87, 2.87], [4.2, 0.85, 6.73], [4.95, 0.68, 1.8], [5.44, 5.97, 5.01], [5.79, 2.24, 4.84], [0.68, 4.28, 9.57], [8.48, 0.42, 3.94], [3.17, 8.24, 5.41], [1.88, 1.88, 8.1], [2.29, 6.8, 8.17]], "O": [[3.72, 7.55, 10.11], [6.76, 8.27, 2.29], [0.2, 1.28, 0.35], [5.6, 5.98, 1.13], [5.65, 3.06, 0.27], [7.89, 2.11, 1.7], [9.45, 0.48, 7.74], [9.64, 5.67, 4.83], [7.5, 4.79, 8.96], [8.03, 7.1, 10.11], [9.18, 9.42, 1.43], [0.85, 0.86, 5.47], [6.05, 2.87, 7.57], [7.61, 6.45, 6.5], [2.11, 9.63, 0.94], [0.22, 8.63, 9.28], [5.72, 8.42, 6.72], [4.07, 4.56, 9.14], [8.86, 3.52, 3.99], [5.44, 3.59, 2.8], [7.78, 4.94, 2.02], [1.02, 7.02, 0.68], [8.14, 8.37, 7.94], [5.64, 9.72, 4.38], [3.15, 0.5, 3.83], [2.76, 2.42, 0.67], [4.12, 0.76, 9.4], [7.11, 0.61, 6.61], [1.3, 3.34, 4.75], [2.55, 9.33, 8.13], [2.81, 5.43, 4.39], [0.58, 1.59, 2.8], [0.88, 9.17, 3.41], [0.59, 4.74, 2.42], [8.45, 2.56, 9.28], [8.66, 8.23, 4.66], [4.11, 3.64, 6.02], [8.94, 7.03, 2.33], [1.22, 4.7, 6.69], [9.49, 5.94, 7.97], [3.1, 2.83, 3.36]], "Si": [[3.11, 0.75, 8.05], [5.03, 2.28, 6.39], [6.01, 6.7, 6.44], [9.65, 9.0, 7.87]]}}, "density": {"method": "The volume that VASP's r²SCAN+rVV10 gave after the learned potential's quench.", "known_error": "It was 4% from the measured density (root mean square) in 45 oxide glasses and dense films.", "g_per_cm3": 3.16}, "thermal_conductivity": {"method": "Calculated by the harmonic theory of Allen and Feldman, in r²SCAN+rVV10 without spin, by our plane-wave PAW DFT code. That relaxed the cell's atoms again at its volume, to 0.003 eV/Å, and found its force constants by perturbation theory, at 500 eV and Γ. They were interpolated to 4×4×4 wavevectors, with the long-ranged forces of the Born charges. A mode's diffusivity sums its couplings to the others by the heat flux, and we gave that sum's delta function a Gaussian's standard deviation of 1.6 meV, which is four spacings of the lower half of the modes. The modes have Bose–Einstein statistics, and the structure is frozen at every temperature. Anharmonicity, the long free paths of sound waves, any electrons' heat and a film's interfaces are left out.", "known_error": "It usually reads low, and it failed its check on films. For about 55 bulk oxide glasses at room temperature, it gave a median 0.8 of the measured value, and 0.65 to 1.1 for eight in ten. About a quarter of those were measured as diffusivities, which we multiplied by our own heat capacities. For 19 oxide and nitride films the median was 0.8 too, but that range was 0.5 to 1.6, and it predicted the changes between one laboratory's films no better than assuming none. In–Zn and In–Ga–Zn oxides read 0.45 to 0.75, and no oxide of Hf or Zr could be checked. Other temperatures are nearly unchecked, and the cold values can be much lower still, as Si₃N₄'s was at 100 K.", "cautions": ["Some of these results are doubtful; see the notes after them."], "at_300_k_w_per_m_k": 1.55, "along_x_y_and_z_at_300_k_w_per_m_k": [1.63, 1.56, 1.48], "by_temperature_w_per_m_k": {"100 K": 0.564, "150 K": 0.918, "200 K": 1.19, "250 K": 1.4, "300 K": 1.55, "400 K": 1.75, "500 K": 1.86, "600 K": 1.93}, "notes_on_the_results": {"cautions": ["In this cell, halving or doubling the Gaussian changes the value at 100 K by 15%."]}}, "dielectric_response": {"method": "Perturbation theory in r²SCAN+rVV10 by our DFT code, on a shifted 2×2×2 mesh, with the ions' part from the harmonic modes at Γ. One soft mode can dominate that part in a cell.", "known_error": "These weren't themselves checked against measurements. In 356 oxide cells both constants were a median 2% above those of a method in VASP, whose static constant erred by about 25% against measured oxides. That one was 1.6 to 1.8 times too high for five of nine films with much La or Zr, and only 0.4 to 0.6 of the four highest measured constants, those of Nb₂O₅, SrTa₂O₆, LaLuO₃ and a bismuth borate.", "electronic_dielectric_constant": 3.2, "static_dielectric_constant": 8.88, "mean_born_charges_e": {"Al": 2.74, "N": -2.2, "O": -1.97, "Si": 3.1}}, "run_times": ["r²SCAN+rVV10 relaxation, perturbation theory with a field and Allen–Feldman sums in our DFT code (97 atoms): 307 s on 16 vCPUs (AMD EPYC)."]}